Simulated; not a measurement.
{"formula": "Ag2ZnSiTe4", "space_group": "I-4", "property": "electronic permittivity and Born charges", "method": {"name": "HSE06 perturbation theory, with the ions held, on the structure from r²SCAN+rVV10", "program": "dft", "known_error": "In our tests of HSE06 on 19 crystals without moments, the electronic permittivity was typically 2% from the measured one, and at worst 35% too low."}, "notes": ["The structure's stability wasn't tested in HSE06.", "The values leave out spin–orbit coupling.", "The remaining notes are on the crystal's structure and ground state.", "r²SCAN+rVV10 puts Cu's and Ag's filled d levels too high, so such a compound's gap is typically 0.6 to 1.1 eV too narrow, and can close.", "With spin–orbit coupling a gap in r²SCAN+rVV10 is usually too narrow, so it needn't be nearer the real one than the gap without."], "caution": "Some of these results are doubtful; see the notes after them.", "values": {"electronic_permittivity": null, "refractive_index": null, "principal_refractive_indices": null, "birefringence": null, "reflectance_below_the_gap": null, "electronic_polarisability_Å3_per_formula_unit": null, "electronic_permittivity_tensor": null, "born_charges_e": null}, "structure": {"cell": {"a": 6.303, "c": 11.82}, "sites": [["Ag", "2a", 0, 0, 0], ["Ag", "2c", 0, 0.5, 0.25], ["Zn", "2b", 0, 0, 0.5], ["Si", "2d", 0, 0.5, 0.75], ["Te", "8g", 0.2242, 0.2593, 0.627]], "relaxed_in": "r²SCAN+rVV10", "starting_structure": "a calculated one, made by putting other elements into a structure from the Materials Project or the Crystallography Open Database and relaxing it with the learned potential PET-OMat"}, "ground_state": {"method": "r²SCAN+rVV10", "program": "dft", "energy_above_hull_meV_per_atom": 1, "magnetic_order": "none"}, "notes_on_the_results": {"notes": ["The numbers that follow are only as calculated, and are too unsure to count as results. The response to a field didn't converge with the k-points of our usual mesh, and no finer one was run.", "Electronic permittivity ε∞, with the ions held: 7.68 in the plane of a and b and 7.59 along c, with a mean of 7.65. Well below the gap and above the vibrations, the mean gives a refractive index of 2.766, and the birefringence is 0.017, with the lower index for a field along c.", "Born charges in e, as means over directions: Ag1 +1.04, Ag2 +1.12 (principal values +0.78, +1.30 and +1.30), Zn +2.13, Si +2.30, Te −1.65 (principal values −2.24, −1.51 and −1.19).", "Where the gap without exact exchange is narrow or closed, as it is here, HSE06's electronic permittivity can be far off."]}, "run_times": {"this_property": ["HSE06 single point (8 atoms, 32 k-points): 23 s on 16 vCPUs (AMD EPYC).", "HSE06 DFPT permittivity and Born charges with their ground state (8 atoms, 32 k-points): 6.5 min on 16 vCPUs (AMD EPYC).", "Together these used 1.8 vCPU-hours."]}}